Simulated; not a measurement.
{"formula": "Mg2CuAu5", "space_group": "Pbam", "property": "electric field gradients and quadrupole couplings", "method": {"name": "r²SCAN", "program": "dft", "known_error": "These runs use's own PAW data, which differ from the ground state's."}, "notes": ["The gradients are for atoms at rest. Vzz is the tensor's principal value of largest size. A coupling is the size of eQVzz/h, for the isotope's tabulated quadrupole moment Q (Stone, IAEA, INDC(NDS)-0833, 2021). A site's number counts its element's sites in the structure's order.", "Spin–orbit coupling is left out, which can move the gradients at and beside Au. In our tests it moved some heavy elements' by next to nothing, and Bi's in Bi₂Se₃ by over half."], "caution": "Some of these results are doubtful; see the notes after them.", "structure": {"cell": {"a": 5.654, "b": 11.318, "c": 4.144}, "sites": [["Mg", "4g", 0.2178, 0.3667, 0], ["Cu", "2b", 0, 0, 0.5], ["Au", "2d", 0, 0.5, 0.5], ["Au", "4g", 0.2112, 0.1088, 0], ["Au", "4h", 0.0284, 0.7569, 0.5]], "relaxed_in": "r²SCAN", "starting_structure": "a calculated one from the Alexandria database"}, "values": {"sites": {"Mg": {"Vzz_1e21_V_per_m2": -0.13, "asymmetry": 0.91, "isotope": "25Mg", "quadrupole_coupling_size_MHz": 0.639, "highest_NQR_line_MHz": 0.172}, "Cu": {"Vzz_1e21_V_per_m2": 1.66, "asymmetry": 0.25, "isotope": "63Cu", "quadrupole_coupling_size_MHz": 8.82, "highest_NQR_line_MHz": 4.45}, "Au1": {"Vzz_1e21_V_per_m2": -8.71, "asymmetry": 0.99, "isotope": "197Au", "quadrupole_coupling_size_MHz": 115, "highest_NQR_line_MHz": 66.3}, "Au2": {"Vzz_1e21_V_per_m2": -8.64, "asymmetry": 0.7, "Vzz_axis": "along c", "isotope": "197Au", "quadrupole_coupling_size_MHz": 114, "highest_NQR_line_MHz": 61.6}, "Au3": {"Vzz_1e21_V_per_m2": -9.34, "asymmetry": 0.82, "Vzz_axis": "at 62° to its shortest bond (to Cu)", "isotope": "197Au", "quadrupole_coupling_size_MHz": 124, "highest_NQR_line_MHz": 68.4}}}, "ground_state": {"method": "r²SCAN", "program": "dft", "energy_above_hull_meV_per_atom": 17, "magnetic_order": "none"}, "notes_on_the_results": {"notes": ["By Löwdin's projections in the DFT code, Au1's d orbitals hold 9.79 electrons, and dxy + dx²−y² − (dxz + dyz)/2 − dz² is +0.02, with z along the axis of Vzz; Au2's d orbitals hold 9.79 electrons, and dxy + dx²−y² − (dxz + dyz)/2 − dz² is +0.02, with z along the axis of Vzz; Au3's d orbitals hold 9.79 electrons, and dxy + dx²−y² − (dxz + dyz)/2 − dz² is +0.02, with z along the axis of Vzz. These counts move charge from anions to cations, so they compare only between sites with like neighbours, and to about 0.03 electron. A positive imbalance makes Vzz more positive, but uneven p orbitals, which aren't counted, often outweigh it.", "The gradient at Au1, Au2 and Au3 is less sure than the known error says. Those of linear gold(I) were 11 to 38% too small, and those of square-planar gold(III) up to 1.9 mm/s off, most of all where the measured one is near zero.", "At Mg and Cu, a coarser mesh of k-points may change the gradient by up to a quarter, or by 0.04 × 10²¹ V/m² where it is small.", "Where the asymmetry is near 1, Vzz's sign and axis say little."]}, "run_times": {"this_property": ["r²SCAN single point with electric field gradients (16 atoms, 704 k-points): 2.0 min on 4 vCPUs (Intel Xeon).", "r²SCAN single point with electric field gradients on a coarser k-mesh as a check (16 atoms, 378 k-points): 1.8 min on 4 vCPUs (Intel Xeon).", "r²SCAN single point (16 atoms, 378 k-points): 23 s on 16 vCPUs (AMD EPYC).", "Together these used 21 vCPU-minutes."]}}